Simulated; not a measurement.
{"material": "amorphous B₅₇N₁₉H₁₄Si₁₀ at 2.378 g/cm³", "family": "covalent amorphous films", "design": {"base": "B", "second": "Si", "second_percent": 10, "third": "H", "third_percent": 14, "fourth": "N", "fourth_percent": 19, "packing": 91}, "nominal_atomic_percent": {"B": 57.0, "H": 14.0, "N": 19.0, "Si": 10.0}, "method": "One cell of this glass, which learned potentials quenched from the melt and DFT then relaxed. One cell's values scatter about the glass's. Springs hindered gas molecules from forming while it was hot, and where there is Si they also hinder any O from bonding to C or H. The density is an input. So fast a quench leaves far more dangling bonds than a real film has, and the composition may really crystallise or unmix. VASP then calculated the cells in r²SCAN+rVV10 at one k-point, without spin. A cell counts as relaxed if no force is over 0.15 eV/Å. A learned potential proposes how the ions follow a strain or a field, and directions in which it slides are pinned. That can leave one cell's modulus a fifth too high. The moduli are Voigt's averages, an upper bound. Neighbours are counted within 0.4 Å of the sum of their covalent radii but not across four-membered rings, and their means are over the atoms other than hydrogen. The mean bond length averages each kind of bond's median, and leaves out bonds to hydrogen. The formation energy is from the elements' crystals and molecules, whose runs had their own cutoff and k-meshes, with no correction. The electrons' responses are plain r²SCAN's. The spectrum is of independent electrons on a finer mesh, with the empty bands raised by HSE06's shift. The index is at 633 nm, from ε∞ in a finite field, with that spectrum's dispersion. A defect's absorption can pull a cell's index below √ε∞.", "check_against_measurements": {"summary": "Against measurements on deposited films, at their measured densities, this method's mean error, and its root-mean-square error in a change, were: Young's modulus 15% high and 31% (9 cases, and 4 with no value); index 31% high and 76% (10 cases, and 7 with no value); dielectric constant κ 4% low and 23% (13 cases, and 1 with no value). Over amorphous materials of all sorts, they were 1% high and 2% for 50 bond lengths, and 1% high and 13% for 53 coordination numbers. The index did no better than predicting no change. No formation energy or thermal conductivity was compared.", "properties": {"Young's modulus": {"bar": "missed, with an error in a change of 31%, against a bar of 22% and 143% for predicting no change", "least_change_taken_as_resolved": "37%"}, "dielectric constant κ": {"bar": "missed, with an error in a change of 23%, against a bar of 15% and 40% for predicting no change", "least_change_taken_as_resolved": "27%"}, "mean bond length": {"bar": "missed, with an error in a change of 2.7% among films, against a bar of 2% and 22% for predicting no change", "least_change_taken_as_resolved": "4%"}, "mean coordination number": {"bar": "missed, with an error in a change of 13% (15% among films), against a bar of 10% and 69% for predicting no change", "least_change_taken_as_resolved": "17%"}}, "failed": {"refractive index": "an error in a change of 76%, against a bar of 3.5% and 18% for predicting no change"}}, "atoms_in_the_cell": {"B": 63, "H": 16, "N": 21, "Si": 11}, "density_g_per_cm3": 2.378, "youngs_modulus_gpa": 225.581, "mean_coordination": 4.505, "mean_bond_length_angstrom": 1.716, "formation_energy_ev_per_atom": -0.199, "pressure_gpa": 4.908, "bulk_modulus_gpa": 156.571, "shear_modulus_gpa": 89.525, "hse06_gap_between_levels_at_gamma_ev": 0.876, "failures": ["It gave no response to a field. Its ε∞ was very uneven or far too large, as a level in the gap can make it, and is left out."], "structure_from_the_learned_potential": {"cubic_cell_side_angstrom": 9.683, "positions_angstrom": {"B": [[3.829, 3.139, 0.686], [7.941, 3.062, 7.19], [7.206, 9.293, 6.008], [8.356, 0.636, 8.412], [6.887, 2.564, 5.957], [9.111, 4.862, 5.191], [7.689, 9.328, 9.637], [7.614, 8.396, 4.499], [0.714, 1.394, 0.073], [6.805, 1.078, 9.348], [3.011, 1.48, 2.453], [3.875, 6.648, 9.498], [8.515, 6.841, 0.509], [0.048, 5.723, 6.454], [8.558, 2.658, 3.21], [0.322, 9.084, 5.789], [8.794, 7.032, 7.14], [7.883, 1.24, 5.669], [6.358, 7.853, 3.534], [0.571, 9.227, 2.676], [9.556, 6.8, 8.732], [4.777, 1.72, 8.387], [8.893, 4.334, 3.564], [0.349, 5.156, 2.461], [0.435, 5.102, 8.115], [8.662, 0.122, 6.805], [3.888, 4.767, 2.722], [7.562, 4.3, 6.105], [7.066, 7.781, 9.637], [7.631, 0.827, 1.202], [0.327, 7.872, 0.378], [3.633, 6.783, 7.447], [7.225, 2.472, 0.587], [0.875, 6.656, 7.45], [2.144, 2.896, 4.217], [9.286, 8.141, 4.505], [7.819, 2.326, 8.644], [8.64, 2.189, 1.639], [0.164, 6.746, 1.723], [1.337, 8.001, 1.794], [8.603, 9.346, 3.482], [7.266, 3.775, 3.338], [9.198, 0.093, 0.236], [9.3, 4.086, 6.72], [2.302, 0.789, 0.14], [8.501, 8.209, 6.045], [0.367, 0.141, 4.19], [7.526, 5.043, 4.475], [4.877, 4.252, 5.046], [6.424, 3.746, 4.807], [1.021, 9.442, 0.883], [4.52, 0.397, 0.767], [8.645, 3.365, 0.169], [8.736, 1.31, 4.164], [8.925, 5.354, 1.277], [8.687, 5.147, 9.255], [9.656, 1.092, 5.618], [7.084, 2.145, 4.21], [3.269, 0.785, 4.822], [4.389, 9.157, 3.018], [7.8, 6.679, 8.544], [3.214, 2.967, 6.313], [3.442, 6.176, 4.902]], "H": [[7.027, 6.121, 4.321], [1.584, 3.863, 4.615], [7.034, 0.479, 2.165], [6.202, 1.484, 3.752], [5.901, 2.197, 6.472], [2.488, 2.129, 8.08], [4.58, 1.5, 7.242], [6.516, 5.187, 1.043], [4.782, 6.474, 0.82], [2.432, 7.679, 2.091], [0.542, 1.707, 8.301], [2.877, 6.858, 0.421], [2.734, 0.346, 8.787], [8.85, 9.058, 2.309], [2.142, 8.117, 8.157], [3.036, 5.441, 2.236]], "N": [[4.076, 5.06, 4.147], [4.541, 3.77, 1.873], [3.521, 0.553, 3.413], [4.553, 2.974, 9.004], [2.185, 6.847, 4.697], [2.16, 7.426, 7.402], [3.355, 9.364, 5.765], [3.47, 1.408, 1.055], [2.28, 2.933, 7.461], [3.567, 5.48, 8.377], [2.919, 2.138, 5.157], [2.49, 3.758, 0.462], [4.36, 7.607, 8.475], [4.787, 8.991, 1.634], [0.159, 2.615, 0.792], [5.968, 8.908, 6.732], [4.252, 3.91, 6.333], [4.223, 6.741, 6.053], [5.083, 8.358, 3.99], [2.11, 2.532, 2.85], [5.293, 0.567, 9.17]], "Si": [[0.601, 6.419, 4.09], [5.94, 7.639, 1.508], [4.813, 4.332, 7.944], [5.712, 8.59, 8.393], [6.267, 3.837, 1.67], [2.034, 8.261, 5.837], [4.752, 8.348, 5.677], [0.6, 2.434, 6.892], [1.342, 3.609, 1.709], [2.15, 4.399, 8.639], [6.961, 5.098, 7.813]]}}, "structure_relaxed_by_dft": {"cubic_cell_side_angstrom": 9.683, "positions_angstrom": {"B": [[3.828, 3.11, 0.668], [8.144, 2.827, 7.109], [7.224, 9.324, 6.15], [8.351, 0.566, 8.445], [6.844, 2.517, 6.069], [9.294, 4.695, 5.195], [7.718, 9.358, 0.069], [7.638, 8.233, 4.396], [0.643, 1.482, 9.675], [6.793, 1.061, 9.34], [2.978, 1.522, 2.426], [3.823, 6.637, 9.455], [8.474, 6.933, 0.424], [0.086, 5.721, 6.397], [8.557, 2.548, 3.231], [0.314, 9.005, 5.764], [8.809, 6.995, 7.06], [7.99, 1.296, 5.825], [6.3, 7.865, 3.498], [0.593, 9.281, 2.587], [9.491, 6.84, 8.677], [4.688, 1.695, 8.361], [8.902, 4.249, 3.575], [0.303, 5.209, 2.462], [0.393, 5.087, 8.133], [8.736, 0.09, 6.84], [3.93, 4.738, 2.736], [7.554, 4.209, 6.238], [7.036, 7.838, 9.661], [7.484, 0.925, 1.228], [0.295, 7.98, 0.351], [3.65, 6.793, 7.431], [7.2, 2.493, 0.483], [0.905, 6.619, 7.473], [2.234, 2.975, 4.181], [9.319, 8.048, 4.502], [7.789, 2.257, 8.605], [8.681, 2.117, 1.64], [0.086, 6.835, 1.748], [1.31, 7.926, 1.788], [8.596, 9.217, 3.435], [7.278, 3.705, 3.37], [9.265, 0.088, 0.275], [9.296, 4.058, 6.746], [2.256, 0.837, 0.163], [8.444, 8.171, 5.976], [0.333, 0.065, 4.149], [7.615, 4.932, 4.503], [4.955, 4.282, 5.068], [6.492, 3.706, 4.903], [1.127, 9.44, 0.908], [4.498, 0.434, 0.749], [8.617, 3.45, 0.03], [8.652, 1.195, 4.236], [8.879, 5.476, 1.292], [8.618, 5.16, 9.312], [0.025, 1.034, 5.611], [7.065, 2.103, 4.289], [3.246, 0.818, 4.795], [4.338, 9.205, 2.992], [7.743, 6.774, 8.482], [3.278, 3.005, 6.296], [3.522, 6.186, 4.894]], "H": [[7.261, 6.064, 4.413], [1.777, 4.002, 4.574], [6.819, 0.684, 2.176], [6.171, 1.419, 3.896], [5.88, 2.074, 6.597], [2.504, 2.176, 8.055], [4.327, 1.431, 7.26], [6.549, 5.213, 1.054], [4.775, 6.482, 0.911], [2.382, 7.532, 2.106], [0.567, 1.777, 8.242], [2.898, 6.826, 0.486], [2.697, 0.407, 8.789], [8.747, 9.045, 2.246], [2.172, 8.117, 8.143], [2.995, 5.34, 2.293]], "N": [[4.189, 5.098, 4.131], [4.579, 3.77, 1.854], [3.467, 0.583, 3.383], [4.553, 2.975, 8.965], [2.249, 6.832, 4.704], [2.186, 7.412, 7.399], [3.326, 9.39, 5.745], [3.482, 1.494, 1.035], [2.301, 2.976, 7.419], [3.549, 5.485, 8.379], [2.993, 2.198, 5.123], [2.492, 3.792, 0.455], [4.352, 7.6, 8.492], [4.711, 9.012, 1.603], [0.09, 2.724, 0.763], [5.948, 8.981, 6.729], [4.281, 3.974, 6.334], [4.283, 6.77, 6.054], [5.073, 8.434, 3.974], [2.075, 2.578, 2.829], [5.291, 0.576, 9.144]], "Si": [[0.657, 6.351, 4.158], [5.836, 7.628, 1.477], [4.811, 4.353, 7.956], [5.695, 8.591, 8.41], [6.293, 3.871, 1.687], [2.052, 8.236, 5.837], [4.746, 8.392, 5.655], [0.677, 2.422, 6.8], [1.338, 3.675, 1.687], [2.133, 4.399, 8.624], [6.94, 5.178, 7.824]]}}, "run_times": ["melt and quenches on learned NEPs in LAMMPS, and an anneal on PET-MAD-S 1.6, 6 runs (109 to 111 atoms): 4,465 to 6,842 s each on 4 vCPUs (AMD EPYC, Intel Xeon).", "r²SCAN+rVV10 relaxation in VASP, 6 runs (109 to 111 atoms): 336 to 1,196 s each on 16 vCPUs (AMD EPYC).", "r²SCAN response to a field in VASP, 4 runs (109 to 111 atoms): 1,024 to 1,677 s each on 16 vCPUs (AMD EPYC).", "r²SCAN+rVV10 force constants in VASP, 3 runs (109 to 111 atoms): 545 to 645 s each on 16 vCPUs (AMD EPYC).", "r²SCAN+rVV10 elastic constants in VASP, 6 runs (109 to 111 atoms): 457 to 1,169 s each on 16 vCPUs (AMD EPYC, Intel Xeon).", "HSE06 levels in VASP, 4 runs (109 to 111 atoms): 38 to 65 s each on 16 vCPUs (AMD EPYC, Intel Xeon).", "r²SCAN optical spectrum in VASP, 4 runs (109 to 111 atoms): 155 to 339 s each on 16 vCPUs (AMD EPYC, Intel Xeon).", "r²SCAN+rVV10 force constants in VASP, with no result: 330 s on 16 vCPUs (AMD EPYC)."]}